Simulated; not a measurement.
{"material": "NiSi₂ on diamond(110)", "family": "contacts to diamond", "design": {"semiconductor": "diamond", "face": "(110)", "contact": "NiSi2", "termination": null}, "name": "NiSi₂ on diamond(110)", "semiconductor": "diamond", "semiconductor_face": "(110)", "contact": "NiSi2", "contact_structure": "fluorite type", "contact_space_group": "Fm-3m", "spin": "none, so any magnetic order is left out", "terminating_element": null, "segregated_element": null, "method": "Periodic cells of alternating semiconductor and contact, each with two interfaces and its own orientation of the contact, which takes the strain. The learned potential PET-MAD chose each cell's endings and arrangement. Our DFT code then relaxed all but the semiconductor's middle in r²SCAN (PAW, 480 eV). A barrier joins r²SCAN's Fermi level to the bulk's HSE06 band edges through the electrostatic potential in that middle, with spin–orbit coupling in the valence edge. It and the interface energy are means of the cell's two interfaces. The interface energy is against the bulk semiconductor and the strained contact, whose strain energy is the learned potential's, at the chemical potentials given, which are in the middle of any range that is left free, and against the pure element for any added atoms. That with no reservoir has each cell at the potentials that favour it least, of those that the two crystals allow. A relaxation has settled once its forces are under 0.12 eV/Å and the next step promises under 0.03 eV, or once they are under 0.35 eV/Å and two steps have gained under 0.03 eV.", "check_against_measurements": {"summary": "This method failed its comparison with measurements on such contacts. Against published hole barriers of 38 contacts on bare or terminated diamond, it was 0.62 eV off (root mean square), and 0.31 eV too high on average. The difference between two contacts or terminations was 0.66 eV off, which ties with the 0.67 eV of predicting none. Compounds and interface energies are unchecked. That comparison came before terminated faces were made to keep their order, and a rerun of most of those cases was no better. The calculated gap is 5.30 eV, against a measured 5.47 (as quoted by Baumann and Nemanich, Journal of Applied Physics 83, 2072, 1998). So these values are this method's, and aren't known to be a real contact's.", "properties": {}}, "notes": ["every interface is clean and at 0 K; the search lets the outer 3 to 4 Å of each crystal mix, which for a reactive metal can take up most or all of the contact, as that may be only 11 Å thick", "the search is short and can miss the lowest arrangement, and the barriers have no image lowering or band bending", "the k-mesh is shifted to leave out the zone's centre, so states at a band's very edge aren't sampled; a negative barrier means that the Fermi level lies in the band, and its size is rough", "VASP supplied the band edges' small steps from the k-mesh to the true extrema, and the spin–orbit shift"], "electron_barrier_eV": 4.43, "hole_barrier_eV": 0.87, "hse06_band_gap_eV": 5.3, "interface_energy_J_per_m2": 3.64, "interface_energy_with_no_reservoir_J_per_m2": 3.76, "values_are": "means over the cells", "cells_without_a_result": 0, "barrier_standard_error_eV": 0.08, "barrier_standard_error_is": "from the 0.14 eV by which such a contact's cells usually scatter", "chemical_potentials_against_the_elements_eV": {"C": 0.0, "Ni": -0.53, "Si": -0.26}, "cells": [{"contact_face": "(311)", "contact_strains_percent": [-0.3, -6.5], "area_angstrom2": 44.8, "formula": "C120Ni16Si30", "electron_barrier_eV": 4.42, "hole_barrier_eV": 0.88, "interface_energy_J_per_m2": 3.59, "k_mesh": [4, 4, 1], "largest_force_eV_per_angstrom": 0.309, "relaxation_settled": true, "thickest_mixed_layer_angstrom": 0.0, "contact_atoms": 46, "contact_atoms_over_3.6_angstrom_from_the_semiconductors": 28, "structure_from_the_learned_potential": {"lattice_angstrom": [[-5.035, 3.561, 0.0], [-2.518, -7.121, 0.0], [0.829, -4.813, 28.613]], "species": ["Si", "Si", "Ni", "Ni", "Si", "Si", "Si", "Ni", "Ni", "Si", "Si", "C", "C", "C", "C", "C", "C", "C", "C", "C", "C", "C", "C", "C", "C", "C", "C", "C", "C", "C", "C", "C", "C", "C", "C", "C", "C", "C", "C", "C", "C", "C", "C", "C", "C", "C", "C", "C", "C", "C", "C", "C", "C", "C", "C", "C", "C", "C", "C", "C", "C", "C", "C", "C", "C", "C", "C", "C", "C", "C", "C", "C", "C", "C", "C", "C", "C", "C", "C", "C", "C", "C", "C", "C", "C", "C", "C", "C", "C", "C", "C", "C", "C", "C", "C", "C", "C", "C", "C", "C", "C", "C", "C", "C", "C", "C", "C", "C", "C", "C", "C", "C", "C", "C", "C", "C", "C", "C", "C", "C", "C", "C", "C", "C", "C", "C", "C", "C", "C", "C", "C", "Si", "Si", "Ni", "Ni", "Si", "Si", "Si", "Ni", "Ni", "Si", "Si", "Si", "Si", "Ni", "Ni", "Si", "Si", "Si", "Si", "Ni", "Ni", "Si", "Si", "Si", "Si", "Ni", "Ni", "Si", "Si", "Si", "Si", "Ni", "Ni", "Si", "Si"], "cartesian_positions_angstrom": [[-6.851, -2.876, -10.541], [-5.711, 0.766, -10.49], [-2.827, -2.209, -10.157], [-4.005, -6.009, -10.154], [-3.537, 1.999, -9.715], [-4.906, -1.4, -9.7], [-2.724, -0.325, -8.831], [-5.744, -3.142, -8.599], [-4.775, 0.563, -8.386], [-3.428, -3.164, -8.216], [-2.937, -6.539, -8.192], [-5.047, -4.502, -6.989], [-6.293, -1.728, -6.981], [-2.484, -0.97, -6.962], [-5.007, -0.898, -6.947], [-3.834, 1.813, -6.928], [-2.558, -4.413, -6.927], [-5.081, 2.674, -6.895], [-3.755, -5.365, -6.9], [-1.214, -1.795, -6.894], [-3.748, -1.806, -6.895], [-6.302, -2.663, -5.692], [-2.517, 0.008, -5.699], [-5.05, -3.571, -5.692], [-3.794, 0.877, -5.684], [-5.033, -0.022, -5.666], [-1.242, -2.693, -5.669], [-2.508, -3.562, -5.648], [-1.259, 0.884, -5.644], [-3.777, -2.693, -5.649], [-2.52, -7.109, -5.633], [-2.53, -0.894, -4.415], [-6.291, -1.78, -4.409], [-5.043, -4.458, -4.412], [-3.781, 1.776, -4.415], [-1.263, -1.781, -4.402], [-5.029, -0.895, -4.401], [-2.516, -4.454, -4.401], [-3.78, -5.342, -4.404], [-5.039, 2.665, -4.396], [-3.783, -1.798, -4.407], [-2.518, 0.0, -3.147], [-3.777, -2.67, -3.147], [-5.036, -3.561, -3.147], [-3.777, 0.89, -3.147], [0.0, 0.0, -3.147], [-1.259, -2.67, -3.147], [-2.518, -3.561, -3.147], [-1.259, 0.89, -3.147], [-5.036, 0.0, -3.147], [-6.294, -2.67, -3.147], [-3.777, -5.341, -1.888], [-2.518, -0.89, -1.888], [-3.777, -1.78, -1.888], [-5.036, -4.451, -1.888], [-6.294, -1.78, -1.888], [-5.036, 2.67, -1.888], [-1.259, -1.78, -1.888], [-2.518, -4.451, -1.888], [-3.777, 1.78, -1.888], [-5.036, -0.89, -1.888], [-2.518, -3.561, -0.629], [-1.259, 0.89, -0.629], [-2.518, 0.0, -0.629], [-3.777, -2.67, -0.629], [-5.036, 0.0, -0.629], [-6.294, -2.67, -0.629], [0.0, 0.0, -0.629], [-1.259, -2.67, -0.629], [-5.036, -3.561, -0.629], [-3.777, 0.89, -0.629], [-1.259, -1.78, 0.629], [-2.518, -4.451, 0.629], [-3.777, -5.341, 0.629], [-2.518, -0.89, 0.629], [-3.777, 1.78, 0.629], [-5.036, -0.89, 0.629], [-6.294, -1.78, 0.629], [-5.036, 2.67, 0.629], [-3.777, -1.78, 0.629], [-5.036, -4.451, 0.629], [0.0, 0.0, 1.888], [-1.259, -2.67, 1.888], [-2.518, -3.561, 1.888], [-1.259, 0.89, 1.888], [-5.036, -3.561, 1.888], [-3.777, 0.89, 1.888], [-5.036, 0.0, 1.888], [-6.294, -2.67, 1.888], [-2.518, 0.0, 1.888], [-3.777, -2.67, 1.888], [-6.294, -1.78, 3.147], [-5.036, 2.67, 3.147], [-1.259, -1.78, 3.147], [-2.518, -4.451, 3.147], [-3.777, -1.78, 3.147], [-5.036, -4.451, 3.147], [-3.777, 1.78, 3.147], [-5.036, -0.89, 3.147], [-3.777, -5.341, 3.147], [-2.518, -0.89, 3.147], [-3.771, -2.668, 4.394], [-3.772, 0.882, 4.397], [-5.042, 0.001, 4.399], [-0.003, -0.0, 4.401], [-2.519, -3.561, 4.41], [-1.258, 0.895, 4.413], [-6.301, -2.666, 4.405], [-5.036, -3.555, 4.418], [-1.262, -2.67, 4.41], [-2.508, 0.001, 4.414], [-5.025, 2.649, 5.639], [-3.774, -1.774, 5.637], [-3.765, 1.774, 5.64], [-5.04, -0.895, 5.646], [-2.525, -4.441, 5.672], [-6.309, -1.759, 5.675], [-3.769, -5.336, 5.689], [-5.037, -4.456, 5.698], [-2.509, -0.883, 5.694], [-1.255, -1.787, 5.69], [-3.809, -2.646, 6.891], [-6.33, -2.659, 6.899], [-7.499, -3.571, 6.902], [-3.792, 0.902, 6.898], [-4.997, -0.041, 6.924], [-1.192, 0.853, 6.933], [-2.543, -3.544, 6.942], [-5.067, -3.486, 6.959], [-1.255, -2.718, 6.98], [-2.492, 0.046, 6.989], [-4.621, 2.078, 8.189], [-4.136, -1.293, 8.214], [-2.782, -5.01, 8.383], [-1.817, -1.308, 8.596], [-4.837, -4.127, 8.826], [-2.653, -3.051, 9.705], [-1.499, 0.669, 9.712], [-3.551, 1.55, 10.154], [-4.734, -2.248, 10.156], [-6.884, -1.658, 10.489], [-0.704, -1.581, 10.535], [-5.878, -3.76, 11.442], [-4.585, -0.245, 11.25], [-1.687, -3.247, 11.835], [-2.994, -6.762, 11.846], [-2.572, 1.062, 12.188], [-3.785, -2.518, 12.21], [-1.549, -1.272, 13.056], [-2.81, -4.819, 13.047], [-4.901, -4.13, 13.497], [-3.643, -0.569, 13.447], [-5.751, 0.048, 13.897], [-7.031, -3.521, 13.901], [-4.731, -2.188, 14.711], [-3.494, 1.364, 14.714], [-5.601, 1.983, 15.166], [-6.86, -1.577, 15.116], [-3.917, -4.45, 15.564], [-2.659, -0.875, 15.555], [-2.943, -6.75, 16.401], [-1.637, -3.211, 16.423], [-3.734, -2.505, 16.765], [-2.522, 1.103, 16.779], [-4.662, 1.657, 17.362], [-5.885, -1.948, 17.172]]}, "structure_relaxed_in_r2scan": {"lattice_angstrom": [[-5.035, 3.561, 0.0], [-2.518, -7.121, 0.0], [0.798, -4.593, 28.6]], "species": ["Si", "Si", "Ni", "Ni", "Si", "Si", "Si", "Ni", "Ni", "Si", "Si", "C", "C", "C", "C", "C", "C", "C", "C", "C", "C", "C", "C", "C", "C", "C", "C", "C", "C", "C", "C", "C", "C", "C", "C", "C", "C", "C", "C", "C", "C", "C", "C", "C", "C", "C", "C", "C", "C", "C", "C", "C", "C", "C", "C", "C", "C", "C", "C", "C", "C", "C", "C", "C", "C", "C", "C", "C", "C", "C", "C", "C", "C", "C", "C", "C", "C", "C", "C", "C", "C", "C", "C", "C", "C", "C", "C", "C", "C", "C", "C", "C", "C", "C", "C", "C", "C", "C", "C", "C", "C", "C", "C", "C", "C", "C", "C", "C", "C", "C", "C", "C", "C", "C", "C", "C", "C", "C", "C", "C", "C", "C", "C", "C", "C", "C", "C", "C", "C", "C", "C", "Si", "Si", "Ni", "Ni", "Si", "Si", "Si", "Ni", "Ni", "Si", "Si", "Si", "Si", "Ni", "Ni", "Si", "Si", "Si", "Si", "Ni", "Ni", "Si", "Si", "Si", "Si", "Ni", "Ni", "Si", "Si", "Si", "Si", "Ni", "Ni", "Si", "Si"], "cartesian_positions_angstrom": [[-6.917, -2.939, -10.517], [-5.786, 0.742, -10.441], [-2.944, -2.256, -10.165], [-4.073, -6.076, -10.174], [-3.579, 1.957, -9.706], [-4.981, -1.413, -9.624], [-2.78, -0.355, -8.816], [-5.843, -3.172, -8.518], [-4.826, 0.565, -8.362], [-3.457, -3.176, -8.191], [-3.03, -6.54, -8.198], [-5.047, -4.496, -6.978], [-6.298, -1.727, -6.976], [-2.49, -0.969, -6.956], [-5.008, -0.914, -6.934], [-3.833, 1.82, -6.949], [-2.554, -4.417, -6.93], [-5.083, 2.696, -6.898], [-3.758, -5.352, -6.9], [-1.218, -1.793, -6.903], [-3.756, -1.805, -6.892], [-6.296, -2.66, -5.69], [-2.517, 0.007, -5.702], [-5.043, -3.572, -5.689], [-3.789, 0.887, -5.7], [-5.027, -0.01, -5.675], [-1.244, -2.69, -5.676], [-2.515, -3.559, -5.652], [-1.26, 0.891, -5.645], [-3.779, -2.679, -5.641], [-2.519, -7.104, -5.638], [-2.518, -0.894, -4.419], [-6.294, -1.777, -4.409], [-5.04, -4.458, -4.41], [-3.778, 1.776, -4.417], [-1.253, -1.782, -4.406], [-5.033, -0.892, -4.408], [-2.515, -4.451, -4.403], [-3.778, -5.342, -4.4], [-5.033, 2.67, -4.402], [-3.781, -1.785, -4.401], [-2.518, 0.0, -3.147], [-3.777, -2.67, -3.147], [-5.036, -3.561, -3.147], [-3.777, 0.89, -3.147], [0.0, 0.0, -3.147], [-1.259, -2.67, -3.147], [-2.518, -3.561, -3.147], [-1.259, 0.89, -3.147], [-5.036, 0.0, -3.147], [-6.294, -2.67, -3.147], [-3.777, -5.341, -1.888], [-2.518, -0.89, -1.888], [-3.777, -1.78, -1.888], [-5.036, -4.451, -1.888], [-6.294, -1.78, -1.888], [-5.036, 2.67, -1.888], [-1.259, -1.78, -1.888], [-2.518, -4.451, -1.888], [-3.777, 1.78, -1.888], [-5.036, -0.89, -1.888], [-2.518, -3.561, -0.629], [-1.259, 0.89, -0.629], [-2.518, 0.0, -0.629], [-3.777, -2.67, -0.629], [-5.036, 0.0, -0.629], [-6.294, -2.67, -0.629], [0.0, 0.0, -0.629], [-1.259, -2.67, -0.629], [-5.036, -3.561, -0.629], [-3.777, 0.89, -0.629], [-1.259, -1.78, 0.629], [-2.518, -4.451, 0.629], [-3.777, -5.341, 0.629], [-2.518, -0.89, 0.629], [-3.777, 1.78, 0.629], [-5.036, -0.89, 0.629], [-6.294, -1.78, 0.629], [-5.036, 2.67, 0.629], [-3.777, -1.78, 0.629], [-5.036, -4.451, 0.629], [0.0, 0.0, 1.888], [-1.259, -2.67, 1.888], [-2.518, -3.561, 1.888], [-1.259, 0.89, 1.888], [-5.036, -3.561, 1.888], [-3.777, 0.89, 1.888], [-5.036, 0.0, 1.888], [-6.294, -2.67, 1.888], [-2.518, 0.0, 1.888], [-3.777, -2.67, 1.888], [-6.294, -1.78, 3.147], [-5.036, 2.67, 3.147], [-1.259, -1.78, 3.147], [-2.518, -4.451, 3.147], [-3.777, -1.78, 3.147], [-5.036, -4.451, 3.147], [-3.777, 1.78, 3.147], [-5.036, -0.89, 3.147], [-3.777, -5.341, 3.147], [-2.518, -0.89, 3.147], [-3.77, -2.668, 4.398], [-3.766, 0.879, 4.394], [-5.036, -0.001, 4.403], [0.0, -0.002, 4.404], [-2.522, -3.562, 4.409], [-1.256, 0.892, 4.415], [-6.299, -2.666, 4.412], [-5.034, -3.554, 4.418], [-1.261, -2.678, 4.407], [-2.504, -0.003, 4.415], [-5.019, 2.647, 5.642], [-3.769, -1.771, 5.636], [-3.763, 1.768, 5.641], [-5.036, -0.895, 5.65], [-2.526, -4.444, 5.676], [-6.307, -1.76, 5.683], [-3.77, -5.336, 5.698], [-5.038, -4.451, 5.702], [-2.499, -0.888, 5.694], [-1.245, -1.798, 5.688], [-3.792, -2.641, 6.89], [-6.329, -2.661, 6.905], [-7.502, -3.585, 6.9], [-3.787, 0.896, 6.901], [-4.998, -0.032, 6.926], [-1.198, 0.852, 6.948], [-2.543, -3.536, 6.932], [-5.055, -3.48, 6.958], [-1.253, -2.722, 6.982], [-2.497, 0.041, 6.978], [-4.523, 2.087, 8.195], [-4.094, -1.272, 8.19], [-2.723, -5.014, 8.361], [-1.71, -1.276, 8.523], [-4.77, -4.096, 8.816], [-2.572, -3.038, 9.624], [-1.455, 0.714, 9.705], [-3.479, 1.626, 10.172], [-4.608, -2.194, 10.164], [-6.801, -1.632, 10.441], [-0.635, -1.513, 10.518], [-5.803, -3.663, 11.43], [-4.523, -0.168, 11.202], [-1.636, -3.175, 11.782], [-2.931, -6.694, 11.848], [-2.517, 1.159, 12.206], [-3.73, -2.424, 12.246], [-1.536, -1.176, 13.003], [-2.792, -4.721, 12.974], [-4.868, -4.007, 13.522], [-3.622, -0.438, 13.448], [-5.763, 0.13, 13.894], [-7.036, -3.446, 13.914], [-4.756, -2.038, 14.684], [-3.511, 1.508, 14.705], [-5.652, 2.076, 15.151], [-6.924, -1.477, 15.076], [-3.964, -4.324, 15.624], [-2.703, -0.746, 15.595], [-3.025, -6.62, 16.353], [-1.72, -3.082, 16.391], [-3.825, -2.351, 16.75], [-2.602, 1.251, 16.818], [-4.751, 1.807, 17.398], [-5.987, -1.82, 17.168]]}}, {"contact_face": "(100)", "contact_strains_percent": [-0.8, -6.5], "area_angstrom2": 53.8, "formula": "C169Ni17Si36", "electron_barrier_eV": 4.41, "hole_barrier_eV": 0.88, "interface_energy_J_per_m2": 3.63, "k_mesh": [6, 4, 1], "largest_force_eV_per_angstrom": 0.163, "relaxation_settled": true, "thickest_mixed_layer_angstrom": 0.2, "contact_atoms": 53, "contact_atoms_over_3.6_angstrom_from_the_semiconductors": 30, "structure_from_the_learned_potential": {"lattice_angstrom": [[5.035, 0.0, 0.0], [0.0, 10.682, 0.0], [-1.175, 3.301, 31.062]], "species": ["Si", "Si", "Si", "Si", "Si", "Si", "Si", "Si", "Ni", "Ni", "Ni", "Ni", "Ni", "Si", "Si", "Si", "Si", "Si", "Si", "C", "C", "C", "C", "C", "C", "C", "C", "C", "C", "C", "C", "C", "C", "C", "C", "C", "C", "C", "C", "C", "C", "C", "C", "C", "C", "C", "C", "C", "C", "C", "C", "C", "C", "C", "C", "C", "C", "C", "C", "C", "C", "C", "C", "C", "C", "C", "C", "C", "C", "C", "C", "C", "C", "C", "C", "C", "C", "C", "C", "C", "C", "C", "C", "C", "C", "C", "C", "C", "C", "C", "C", "C", "C", "C", "C", "C", "C", "C", "C", "C", "C", "C", "C", "C", "C", "C", "C", "C", "C", "C", "C", "C", "C", "C", "C", "C", "C", "C", "C", "C", "C", "C", "C", "C", "C", "C", "C", "C", "C", "C", "C", "C", "C", "C", "C", "C", "C", "C", "C", "C", "C", "C", "C", "C", "C", "C", "C", "C", "C", "C", "C", "C", "C", "C", "C", "C", "C", "C", "C", "C", "C", "C", "C", "C", "C", "C", "C", "C", "C", "C", "C", "C", "C", "C", "C", "C", "C", "C", "C", "C", "C", "C", "C", "C", "C", "C", "C", "Si", "Si", "Si", "C", "Si", "Si", "Si", "Ni", "Ni", "Ni", "Ni", "Si", "Si", "Si", "Si", "Si", "Si", "Si", "Si", "Ni", "Ni", "Ni", "Ni", "Si", "Si", "Si", "Si", "Si", "Si", "Si", "Si", "Ni", "Ni", "Ni", "Ni"], "cartesian_positions_angstrom": [[3.449, 2.415, -13.017], [3.545, 10.516, -12.824], [0.944, 2.34, -12.879], [1.145, 7.792, -12.748], [1.093, 4.93, -12.794], [3.641, 7.71, -12.65], [3.584, 5.0, -12.62], [0.982, 10.506, -12.581], [2.432, 9.212, -11.442], [5.044, 6.349, -11.388], [4.518, 1.362, -11.394], [2.256, 3.37, -11.344], [2.564, 6.929, -10.448], [1.485, 5.072, -10.083], [0.872, 8.557, -10.042], [0.788, 2.168, -9.742], [3.295, 2.274, -9.572], [3.72, 9.482, -9.484], [4.175, 5.882, -9.42], [1.212, 0.823, -8.278], [1.355, 4.391, -8.237], [1.184, 7.949, -8.232], [2.505, 7.193, -8.217], [2.525, 10.683, -8.204], [4.936, 0.025, -8.202], [0.112, 3.512, -8.202], [3.896, 4.435, -8.189], [2.648, 3.551, -8.169], [3.715, 0.938, -8.141], [4.942, 7.107, -8.137], [3.73, 8.066, -8.128], [2.533, 6.226, -6.971], [1.228, 8.91, -6.966], [1.29, 5.341, -6.966], [1.274, 1.768, -6.941], [4.999, 9.8, -6.934], [2.483, 9.804, -6.936], [0.033, 2.651, -6.931], [2.556, 2.676, -6.908], [3.812, 5.323, -6.904], [5.035, 6.229, -6.9], [3.782, 1.792, -6.889], [3.738, 8.926, -6.885], [1.251, 8.017, -5.685], [2.519, 7.134, -5.681], [1.258, 0.885, -5.676], [1.275, 4.458, -5.676], [0.024, 3.56, -5.671], [5.031, 0.005, -5.664], [2.505, 10.684, -5.664], [3.794, 4.442, -5.657], [3.772, 8.018, -5.651], [2.527, 3.565, -5.653], [5.041, 7.12, -5.65], [3.778, 0.889, -5.655], [1.26, 8.906, -4.415], [2.522, 6.231, -4.421], [1.267, 5.346, -4.406], [2.514, 9.798, -4.404], [5.034, 9.79, -4.41], [0.003, 2.667, -4.409], [1.256, 1.777, -4.41], [3.784, 5.34, -4.406], [0.006, 6.231, -4.397], [2.515, 2.666, -4.402], [3.77, 8.905, -4.397], [3.774, 1.776, -4.402], [0.0, 7.121, -3.147], [3.777, 4.451, -3.147], [0.0, 0.0, -3.147], [3.777, 8.011, -3.147], [0.0, 3.561, -3.147], [3.777, 0.89, -3.147], [2.518, 7.121, -3.147], [1.259, 4.451, -3.147], [2.518, 0.0, -3.147], [1.259, 8.011, -3.147], [2.518, 3.561, -3.147], [1.259, 0.89, -3.147], [1.259, 8.902, -1.888], [0.0, 6.231, -1.888], [1.259, 1.78, -1.888], [0.0, 9.792, -1.888], [1.259, 5.341, -1.888], [0.0, 2.67, -1.888], [3.777, 8.902, -1.888], [2.518, 6.231, -1.888], [3.777, 1.78, -1.888], [2.518, 9.792, -1.888], [3.777, 5.341, -1.888], [2.518, 2.67, -1.888], [2.518, 0.0, -0.629], [1.259, 8.011, -0.629], [2.518, 3.561, -0.629], [1.259, 0.89, -0.629], [2.518, 7.121, -0.629], [1.259, 4.451, -0.629], [0.0, 0.0, -0.629], [3.777, 8.011, -0.629], [0.0, 3.561, -0.629], [3.777, 0.89, -0.629], [0.0, 7.121, -0.629], [3.777, 4.451, -0.629], [3.777, 1.78, 0.629], [2.518, 9.792, 0.629], [3.777, 5.341, 0.629], [2.518, 2.67, 0.629], [3.777, 8.902, 0.629], [2.518, 6.231, 0.629], [1.259, 1.78, 0.629], [0.0, 9.792, 0.629], [1.259, 5.341, 0.629], [0.0, 2.67, 0.629], [1.259, 8.902, 0.629], [0.0, 6.231, 0.629], [0.0, 3.561, 1.888], [3.777, 0.89, 1.888], [0.0, 7.121, 1.888], [3.777, 4.451, 1.888], [0.0, 0.0, 1.888], [3.777, 8.011, 1.888], [2.518, 3.561, 1.888], [1.259, 0.89, 1.888], [2.518, 7.121, 1.888], [1.259, 4.451, 1.888], [2.518, 0.0, 1.888], [1.259, 8.011, 1.888], [1.259, 5.341, 3.147], [0.0, 2.67, 3.147], [1.259, 8.902, 3.147], [0.0, 6.231, 3.147], [1.259, 1.78, 3.147], [0.0, 9.792, 3.147], [3.777, 5.341, 3.147], [2.518, 2.67, 3.147], [3.777, 8.902, 3.147], [2.518, 6.231, 3.147], [3.777, 1.78, 3.147], [2.518, 9.792, 3.147], [3.771, 0.885, 4.393], [2.513, 3.558, 4.397], [1.26, 4.458, 4.406], [1.252, 0.886, 4.408], [5.03, -0.002, 4.399], [2.507, -0.007, 4.41], [2.516, 7.127, 4.406], [3.773, 8.014, 4.414], [3.775, 4.449, 4.402], [0.002, 3.565, 4.408], [1.253, 8.012, 4.417], [5.034, 7.124, 4.424], [3.784, 1.781, 5.639], [2.525, 2.659, 5.644], [1.271, 5.345, 5.664], [1.252, 1.783, 5.66], [5.023, 9.794, 5.666], [2.52, 6.24, 5.66], [3.786, 5.343, 5.665], [3.773, 8.903, 5.67], [0.014, 2.675, 5.662], [2.505, 9.784, 5.673], [1.241, 8.9, 5.69], [0.004, 6.23, 5.701], [3.758, 0.903, 6.889], [2.54, 3.535, 6.884], [1.309, 4.444, 6.904], [4.986, 0.002, 6.912], [2.49, 0.015, 6.911], [2.521, 7.139, 6.921], [1.238, 0.882, 6.92], [3.798, 4.429, 6.931], [0.034, 3.568, 6.932], [3.754, 8.024, 6.942], [1.234, 8.015, 6.986], [5.034, 7.118, 6.998], [3.825, 1.776, 8.119], [3.803, 5.324, 8.143], [1.383, 5.305, 8.161], [2.599, 6.242, 8.163], [2.441, 9.873, 8.184], [2.53, 2.645, 8.171], [1.293, 1.764, 8.19], [4.916, 9.818, 8.205], [0.028, 2.656, 8.204], [3.658, 8.926, 8.218], [0.058, 6.083, 8.296], [1.17, 8.998, 8.275], [2.343, 4.119, 9.45], [2.925, 7.598, 9.544], [4.612, 0.55, 9.535], [1.264, 8.368, 9.693], [2.106, 0.458, 9.729], [4.628, 3.44, 9.976], [0.219, 6.874, 10.033], [1.104, 9.716, 11.215], [3.646, 1.629, 11.237], [1.077, 4.475, 11.268], [3.704, 7.077, 11.543], [2.336, 3.019, 12.548], [4.89, 3.009, 12.612], [2.371, 0.333, 12.612], [2.372, 5.714, 12.628], [2.38, 8.418, 12.689], [4.894, 0.331, 12.638], [4.922, 8.454, 12.71], [4.898, 5.691, 12.728], [3.582, 4.288, 14.057], [1.129, 1.647, 14.069], [3.646, 9.774, 14.151], [1.114, 7.053, 14.119], [4.865, 2.973, 15.407], [4.932, 0.362, 15.548], [2.4, 0.373, 15.551], [2.389, 8.389, 15.448], [4.912, 8.396, 15.482], [4.849, 5.674, 15.394], [2.346, 5.669, 15.406], [2.359, 2.976, 15.477], [1.027, 4.321, 16.746], [3.675, 1.727, 16.924], [1.183, 9.662, 16.924], [3.62, 7.032, 16.776]]}, "structure_relaxed_in_r2scan": {"lattice_angstrom": [[5.035, 0.0, 0.0], [0.0, 10.682, 0.0], [-1.246, 3.437, 31.077]], "species": ["Si", "Si", "Si", "Si", "Si", "Si", "Si", "Si", "Ni", "Ni", "Ni", "Ni", "Ni", "Si", "Si", "Si", "Si", "Si", "Si", "C", "C", "C", "C", "C", "C", "C", "C", "C", "C", "C", "C", "C", "C", "C", "C", "C", "C", "C", "C", "C", "C", "C", "C", "C", "C", "C", "C", "C", "C", "C", "C", "C", "C", "C", "C", "C", "C", "C", "C", "C", "C", "C", "C", "C", "C", "C", "C", "C", "C", "C", "C", "C", "C", "C", "C", "C", "C", "C", "C", "C", "C", "C", "C", "C", "C", "C", "C", "C", "C", "C", "C", "C", "C", "C", "C", "C", "C", "C", "C", "C", "C", "C", "C", "C", "C", "C", "C", "C", "C", "C", "C", "C", "C", "C", "C", "C", "C", "C", "C", "C", "C", "C", "C", "C", "C", "C", "C", "C", "C", "C", "C", "C", "C", "C", "C", "C", "C", "C", "C", "C", "C", "C", "C", "C", "C", "C", "C", "C", "C", "C", "C", "C", "C", "C", "C", "C", "C", "C", "C", "C", "C", "C", "C", "C", "C", "C", "C", "C", "C", "C", "C", "C", "C", "C", "C", "C", "C", "C", "C", "C", "C", "C", "C", "C", "C", "C", "C", "Si", "Si", "Si", "C", "Si", "Si", "Si", "Ni", "Ni", "Ni", "Ni", "Si", "Si", "Si", "Si", "Si", "Si", "Si", "Si", "Ni", "Ni", "Ni", "Ni", "Si", "Si", "Si", "Si", "Si", "Si", "Si", "Si", "Ni", "Ni", "Ni", "Ni"], "cartesian_positions_angstrom": [[3.436, 2.343, -12.947], [3.553, 10.46, -12.888], [0.941, 2.261, -12.821], [1.153, 7.741, -12.731], [1.076, 4.886, -12.762], [3.622, 7.64, -12.646], [3.586, 4.933, -12.619], [0.997, 10.427, -12.644], [2.463, 9.229, -11.438], [5.04, 6.339, -11.377], [4.534, 1.2, -11.392], [2.216, 3.364, -11.322], [2.631, 6.988, -10.35], [1.515, 5.104, -10.073], [0.906, 8.537, -10.042], [0.753, 2.173, -9.748], [3.297, 2.273, -9.552], [3.696, 9.534, -9.447], [4.235, 5.862, -9.398], [1.203, 0.83, -8.276], [1.358, 4.389, -8.234], [1.185, 7.957, -8.216], [2.496, 7.196, -8.206], [2.509, 10.683, -8.2], [4.921, 0.03, -8.218], [0.107, 3.518, -8.197], [3.898, 4.433, -8.173], [2.654, 3.551, -8.172], [3.699, 0.941, -8.14], [4.947, 7.112, -8.124], [3.731, 8.062, -8.132], [2.534, 6.216, -6.976], [1.214, 8.917, -6.96], [1.291, 5.336, -6.964], [1.268, 1.762, -6.948], [4.99, 9.809, -6.937], [2.478, 9.799, -6.93], [0.033, 2.65, -6.931], [2.547, 2.673, -6.91], [3.814, 5.325, -6.903], [5.04, 6.223, -6.894], [3.779, 1.795, -6.892], [3.738, 8.925, -6.884], [1.246, 8.013, -5.683], [2.515, 7.124, -5.687], [1.258, 0.886, -5.674], [1.273, 4.45, -5.676], [0.018, 3.557, -5.67], [5.028, 0.005, -5.667], [2.502, 10.684, -5.662], [3.787, 4.441, -5.657], [3.768, 8.012, -5.656], [2.523, 3.56, -5.658], [5.037, 7.117, -5.652], [3.773, 0.889, -5.655], [1.257, 8.901, -4.412], [2.517, 6.23, -4.416], [1.263, 5.343, -4.412], [2.513, 9.791, -4.406], [5.033, 9.791, -4.408], [0.005, 2.67, -4.406], [1.259, 1.781, -4.409], [3.78, 5.339, -4.405], [0.002, 6.231, -4.399], [2.518, 2.671, -4.402], [3.771, 8.9, -4.401], [3.776, 1.78, -4.402], [0.0, 7.121, -3.147], [3.777, 4.451, -3.147], [0.0, 0.0, -3.147], [3.777, 8.011, -3.147], [0.0, 3.561, -3.147], [3.777, 0.89, -3.147], [2.518, 7.121, -3.147], [1.259, 4.451, -3.147], [2.518, 0.0, -3.147], [1.259, 8.011, -3.147], [2.518, 3.561, -3.147], [1.259, 0.89, -3.147], [1.259, 8.902, -1.888], [0.0, 6.231, -1.888], [1.259, 1.78, -1.888], [0.0, 9.792, -1.888], [1.259, 5.341, -1.888], [0.0, 2.67, -1.888], [3.777, 8.902, -1.888], [2.518, 6.231, -1.888], [3.777, 1.78, -1.888], [2.518, 9.792, -1.888], [3.777, 5.341, -1.888], [2.518, 2.67, -1.888], [2.518, 0.0, -0.629], [1.259, 8.011, -0.629], [2.518, 3.561, -0.629], [1.259, 0.89, -0.629], [2.518, 7.121, -0.629], [1.259, 4.451, -0.629], [0.0, 0.0, -0.629], [3.777, 8.011, -0.629], [0.0, 3.561, -0.629], [3.777, 0.89, -0.629], [0.0, 7.121, -0.629], [3.777, 4.451, -0.629], [3.777, 1.78, 0.629], [2.518, 9.792, 0.629], [3.777, 5.341, 0.629], [2.518, 2.67, 0.629], [3.777, 8.902, 0.629], [2.518, 6.231, 0.629], [1.259, 1.78, 0.629], [0.0, 9.792, 0.629], [1.259, 5.341, 0.629], [0.0, 2.67, 0.629], [1.259, 8.902, 0.629], [0.0, 6.231, 0.629], [0.0, 3.561, 1.888], [3.777, 0.89, 1.888], [0.0, 7.121, 1.888], [3.777, 4.451, 1.888], [0.0, 0.0, 1.888], [3.777, 8.011, 1.888], [2.518, 3.561, 1.888], [1.259, 0.89, 1.888], [2.518, 7.121, 1.888], [1.259, 4.451, 1.888], [2.518, 0.0, 1.888], [1.259, 8.011, 1.888], [1.259, 5.341, 3.147], [0.0, 2.67, 3.147], [1.259, 8.902, 3.147], [0.0, 6.231, 3.147], [1.259, 1.78, 3.147], [0.0, 9.792, 3.147], [3.777, 5.341, 3.147], [2.518, 2.67, 3.147], [3.777, 8.902, 3.147], [2.518, 6.231, 3.147], [3.777, 1.78, 3.147], [2.518, 9.792, 3.147], [3.779, 0.89, 4.398], [2.519, 3.566, 4.4], [1.261, 4.458, 4.404], [1.257, 0.888, 4.405], [5.034, -0.002, 4.4], [2.515, -0.002, 4.402], [2.517, 7.123, 4.406], [3.775, 8.011, 4.41], [3.782, 4.454, 4.408], [0.006, 3.565, 4.406], [1.256, 8.012, 4.421], [5.036, 7.123, 4.418], [3.778, 1.783, 5.643], [2.525, 2.662, 5.646], [1.272, 5.344, 5.666], [1.256, 1.781, 5.661], [5.024, 9.788, 5.66], [2.52, 6.239, 5.664], [3.784, 5.342, 5.675], [3.772, 8.899, 5.669], [0.01, 2.671, 5.662], [2.508, 9.79, 5.667], [1.246, 8.903, 5.69], [0.004, 6.229, 5.691], [3.767, 0.9, 6.886], [2.544, 3.533, 6.896], [1.308, 4.443, 6.908], [4.996, -0.002, 6.906], [2.493, 0.023, 6.905], [2.522, 7.136, 6.923], [1.239, 0.886, 6.922], [3.806, 4.42, 6.932], [0.04, 3.561, 6.935], [3.755, 8.017, 6.94], [1.233, 8.016, 6.989], [5.035, 7.112, 6.989], [3.826, 1.771, 8.135], [3.808, 5.315, 8.151], [1.384, 5.308, 8.172], [2.6, 6.243, 8.166], [2.438, 9.871, 8.171], [2.533, 2.643, 8.185], [1.29, 1.775, 8.193], [4.905, 9.814, 8.196], [0.022, 2.657, 8.2], [3.659, 8.925, 8.198], [0.057, 6.092, 8.286], [1.163, 9.009, 8.264], [2.246, 4.101, 9.466], [2.909, 7.616, 9.517], [4.545, 0.504, 9.547], [1.255, 8.382, 9.685], [2.042, 0.461, 9.702], [4.623, 3.504, 9.933], [0.16, 6.944, 9.997], [1.015, 9.763, 11.181], [3.56, 1.68, 11.192], [1.024, 4.496, 11.319], [3.65, 7.082, 11.541], [2.275, 3.041, 12.598], [4.812, 3.036, 12.628], [2.275, 0.401, 12.608], [2.298, 5.769, 12.716], [2.3, 8.46, 12.685], [4.82, 0.391, 12.622], [4.848, 8.497, 12.734], [4.845, 5.735, 12.792], [3.522, 4.335, 14.102], [1.044, 1.686, 14.106], [3.569, 9.828, 14.146], [1.046, 7.142, 14.164], [4.801, 3.026, 15.454], [4.84, 0.412, 15.578], [2.324, 0.418, 15.572], [2.325, 8.462, 15.496], [4.821, 8.459, 15.529], [4.776, 5.754, 15.429], [2.277, 5.743, 15.445], [2.277, 3.031, 15.496], [0.961, 4.409, 16.763], [3.588, 1.772, 16.95], [1.097, 9.734, 16.955], [3.54, 7.083, 16.834]]}}, {"contact_face": "(100)", "contact_strains_percent": [-0.8, -6.5], "area_angstrom2": 53.8, "formula": "C156Ni21Si37", "electron_barrier_eV": 4.45, "hole_barrier_eV": 0.84, "interface_energy_J_per_m2": 3.7, "rough_electron_barriers_at_the_semiconductors_upper_and_lower_faces_from_the_field_in_its_middle_eV": [4.33, 4.57], "k_mesh": [4, 4, 1], "largest_force_eV_per_angstrom": 0.259, "relaxation_settled": true, "thickest_mixed_layer_angstrom": 0.0, "contact_atoms": 58, "contact_atoms_over_3.6_angstrom_from_the_semiconductors": 36, "structure_from_the_learned_potential": {"lattice_angstrom": [[0.0, 7.121, 0.0], [-7.553, 0.0, 0.0], [3.341, 2.961, 30.915]], "species": ["Si", "Si", "Si", "Si", "Si", "Si", "Si", "Si", "Ni", "Ni", "Ni", "Ni", "Ni", "Si", "Si", "Si", "Si", "Si", "C", "C", "C", "C", "C", "C", "C", "C", "C", "C", "C", "C", "C", "C", "C", "C", "C", "C", "C", "C", "C", "C", "C", "C", "C", "C", "C", "C", "C", "C", "C", "C", "C", "C", "C", "C", "C", "C", "C", "C", "C", "C", "C", "C", "C", "C", "C", "C", "C", "C", "C", "C", "C", "C", "C", "C", "C", "C", "C", "C", "C", "C", "C", "C", "C", "C", "C", "C", "C", "C", "C", "C", "C", "C", "C", "C", "C", "C", "C", "C", "C", "C", "C", "C", "C", "C", "C", "C", "C", "C", "C", "C", "C", "C", "C", "C", "C", "C", "C", "C", "C", "C", "C", "C", "C", "C", "C", "C", "C", "C", "C", "C", "C", "C", "C", "C", "C", "C", "C", "C", "C", "C", "C", "C", "C", "C", "C", "C", "C", "C", "C", "C", "C", "C", "C", "C", "C", "C", "C", "C", "C", "C", "C", "C", "C", "C", "C", "C", "C", "C", "C", "C", "C", "C", "C", "C", "Ni", "Ni", "Ni", "Ni", "Si", "Si", "Si", "Si", "Si", "Si", "Si", "Si", "Ni", "Ni", "Ni", "Ni", "Si", "Si", "Si", "Si", "Si", "Si", "Si", "Si", "Ni", "Ni", "Ni", "Ni", "Si", "Si", "Si", "Si", "Si", "Si", "Si", "Si", "Ni", "Ni", "Ni", "Ni"], "cartesian_positions_angstrom": [[-0.829, 4.578, -13.09], [-4.602, 4.559, -13.003], [-2.692, 6.336, -12.923], [-4.608, 1.047, -12.766], [-0.808, 1.065, -12.706], [-6.523, 2.875, -12.806], [-6.451, 6.336, -12.706], [-2.75, 2.842, -12.646], [-0.883, 6.206, -11.57], [-0.799, 3.009, -11.544], [-4.737, 2.896, -11.51], [-4.443, 6.261, -11.531], [-6.406, 4.813, -10.791], [-2.63, 6.601, -10.205], [-0.396, 5.725, -9.47], [-4.807, 5.594, -9.435], [-5.006, 2.029, -9.407], [-1.206, 2.53, -9.395], [-2.548, 0.13, -8.308], [-2.465, 3.622, -8.256], [-0.011, 0.042, -8.237], [-3.819, 4.401, -8.229], [-6.244, 0.856, -8.237], [-1.261, 0.961, -8.211], [-3.848, 0.913, -8.193], [-6.289, 4.338, -8.202], [-1.205, 4.517, -8.14], [-0.025, 3.538, -8.142], [-5.03, 7.047, -8.145], [-5.041, 3.476, -8.143], [-2.531, 6.25, -6.985], [-3.773, 5.324, -6.941], [-2.508, 2.689, -6.947], [-7.55, 6.258, -6.923], [-6.289, 1.757, -6.921], [-6.302, 5.331, -6.943], [-1.257, 5.39, -6.913], [-3.788, 1.792, -6.919], [-1.257, 1.788, -6.907], [-7.55, 2.655, -6.894], [-5.034, 6.197, -6.895], [-5.044, 2.655, -6.874], [-2.528, 0.004, -5.686], [-2.516, 3.566, -5.674], [-3.768, 4.445, -5.667], [-1.268, 0.886, -5.664], [-3.776, 0.888, -5.665], [-7.545, 0.013, -5.662], [-1.264, 4.464, -5.656], [-6.288, 0.883, -5.657], [-7.552, 3.567, -5.65], [-6.296, 4.444, -5.661], [-5.036, 7.107, -5.648], [-5.036, 3.559, -5.645], [-2.518, 6.227, -4.415], [-2.512, 2.669, -4.407], [-1.258, 5.346, -4.4], [-3.773, 5.339, -4.408], [-3.772, 1.78, -4.404], [-7.555, 6.234, -4.405], [-6.301, 5.343, -4.402], [-1.257, 1.778, -4.403], [-6.289, 1.781, -4.399], [0.002, 2.669, -4.401], [-5.031, 2.669, -4.394], [-5.034, 6.221, -4.396], [0.0, 0.0, -3.147], [-1.259, 4.451, -3.147], [0.0, 3.561, -3.147], [-1.259, 0.89, -3.147], [-5.036, 0.0, -3.147], [-6.294, 4.451, -3.147], [-5.036, 3.561, -3.147], [-6.294, 0.89, -3.147], [-2.518, 0.0, -3.147], [-3.777, 4.451, -3.147], [-2.518, 3.561, -3.147], [-3.777, 0.89, -3.147], [-6.294, 1.78, -1.888], [0.0, 6.231, -1.888], [-6.294, 5.341, -1.888], [0.0, 2.67, -1.888], [-3.777, 1.78, -1.888], [-5.036, 6.231, -1.888], [-3.777, 5.341, -1.888], [-5.036, 2.67, -1.888], [-1.259, 1.78, -1.888], [-2.518, 6.231, -1.888], [-1.259, 5.341, -1.888], [-2.518, 2.67, -1.888], [-5.036, 3.561, -0.629], [-6.294, 0.89, -0.629], [-5.036, 0.0, -0.629], [-6.294, 4.451, -0.629], [-2.518, 3.561, -0.629], [-3.777, 0.89, -0.629], [-2.518, 0.0, -0.629], [-3.777, 4.451, -0.629], [0.0, 3.561, -0.629], [-1.259, 0.89, -0.629], [0.0, 0.0, -0.629], [-1.259, 4.451, -0.629], [-3.777, 5.341, 0.629], [-5.036, 2.67, 0.629], [-3.777, 1.78, 0.629], [-5.036, 6.231, 0.629], [-1.259, 5.341, 0.629], [-2.518, 2.67, 0.629], [-1.259, 1.78, 0.629], [-2.518, 6.231, 0.629], [-6.294, 5.341, 0.629], [-7.553, 2.67, 0.629], [-6.294, 1.78, 0.629], [-7.553, 6.231, 0.629], [-2.518, 0.0, 1.888], [-3.777, 4.451, 1.888], [-2.518, 3.561, 1.888], [-3.777, 0.89, 1.888], [0.0, 0.0, 1.888], [-1.259, 4.451, 1.888], [0.0, 3.561, 1.888], [-1.259, 0.89, 1.888], [-5.036, 0.0, 1.888], [-6.294, 4.451, 1.888], [-5.036, 3.561, 1.888], [-6.294, 0.89, 1.888], [-1.259, 1.78, 3.147], [-2.518, 6.231, 3.147], [-1.259, 5.341, 3.147], [-2.518, 2.67, 3.147], [-6.294, 1.78, 3.147], [-7.553, 6.231, 3.147], [-6.294, 5.341, 3.147], [-7.553, 2.67, 3.147], [-3.777, 1.78, 3.147], [-5.036, 6.231, 3.147], [-3.777, 5.341, 3.147], [-5.036, 2.67, 3.147], [-1.258, 4.458, 4.399], [-1.26, 0.896, 4.403], [-3.778, 0.886, 4.41], [-5.04, 3.553, 4.4], [-2.526, 0.005, 4.409], [-5.036, 7.107, 4.409], [-7.547, 0.004, 4.408], [-6.295, 0.884, 4.408], [-2.519, 3.56, 4.411], [-6.304, 4.447, 4.407], [-7.55, 3.558, 4.414], [-3.772, 4.442, 4.406], [-1.264, 5.372, 5.647], [-1.26, 1.814, 5.649], [-5.034, 2.635, 5.646], [-5.035, 6.19, 5.655], [-3.78, 1.768, 5.689], [-2.523, 2.672, 5.688], [-2.52, 6.237, 5.684], [-7.561, 6.237, 5.685], [0.003, 2.67, 5.69], [-3.774, 5.329, 5.684], [-6.291, 1.77, 5.686], [-6.301, 5.336, 5.684], [-1.258, 4.509, 6.899], [-5.036, 7.063, 6.897], [-5.039, 3.499, 6.896], [-1.259, 0.946, 6.895], [-2.478, 3.635, 6.941], [-3.821, 4.376, 6.94], [-2.478, 0.073, 6.939], [-6.256, 4.378, 6.941], [-0.042, 0.074, 6.934], [-3.818, 0.814, 6.94], [-0.043, 3.631, 6.938], [-6.255, 0.816, 6.942], [-1.264, 6.016, 8.304], [-5.04, 5.562, 8.303], [-1.262, 2.448, 8.303], [-5.041, 1.994, 8.305], [-3.151, 5.788, 9.506], [-6.927, 5.787, 9.5], [-3.15, 2.216, 9.499], [-6.928, 2.215, 9.506], [-1.261, 0.58, 9.746], [-1.26, 4.144, 9.726], [-5.037, 0.306, 9.749], [-5.036, 3.863, 9.728], [-6.926, 0.434, 11.107], [-6.923, 4.002, 11.069], [-3.149, 3.994, 11.07], [-3.147, 0.442, 11.11], [-5.036, 0.439, 12.416], [-1.258, 0.435, 12.423], [-5.036, 3.999, 12.371], [-1.258, 3.996, 12.365], [-3.149, 2.233, 12.508], [-6.925, 2.232, 12.495], [-3.147, 5.764, 12.498], [-6.923, 5.763, 12.506], [-1.266, 5.737, 13.844], [-5.025, 5.752, 13.848], [-1.249, 2.246, 13.847], [-5.048, 2.249, 13.851], [-3.144, 5.753, 15.209], [-6.923, 5.735, 15.17], [-3.146, 2.257, 15.168], [-6.926, 2.244, 15.208], [-1.262, 0.431, 15.235], [-5.036, 0.437, 15.241], [-1.259, 3.996, 15.368], [-5.03, 4.0, 15.365], [-6.913, 4.024, 16.682], [-3.146, 3.981, 16.678], [-6.943, 0.394, 16.517], [-3.134, 0.474, 16.525]]}, "structure_relaxed_in_r2scan": {"lattice_angstrom": [[0.0, 7.121, 0.0], [-7.553, 0.0, 0.0], [3.372, 2.984, 30.903]], "species": ["Si", "Si", "Si", "Si", "Si", "Si", "Si", "Si", "Ni", "Ni", "Ni", "Ni", "Ni", "Si", "Si", "Si", "Si", "Si", "C", "C", "C", "C", "C", "C", "C", "C", "C", "C", "C", "C", "C", "C", "C", "C", "C", "C", "C", "C", "C", "C", "C", "C", "C", "C", "C", "C", "C", "C", "C", "C", "C", "C", "C", "C", "C", "C", "C", "C", "C", "C", "C", "C", "C", "C", "C", "C", "C", "C", "C", "C", "C", "C", "C", "C", "C", "C", "C", "C", "C", "C", "C", "C", "C", "C", "C", "C", "C", "C", "C", "C", "C", "C", "C", "C", "C", "C", "C", "C", "C", "C", "C", "C", "C", "C", "C", "C", "C", "C", "C", "C", "C", "C", "C", "C", "C", "C", "C", "C", "C", "C", "C", "C", "C", "C", "C", "C", "C", "C", "C", "C", "C", "C", "C", "C", "C", "C", "C", "C", "C", "C", "C", "C", "C", "C", "C", "C", "C", "C", "C", "C", "C", "C", "C", "C", "C", "C", "C", "C", "C", "C", "C", "C", "C", "C", "C", "C", "C", "C", "C", "C", "C", "C", "C", "C", "Ni", "Ni", "Ni", "Ni", "Si", "Si", "Si", "Si", "Si", "Si", "Si", "Si", "Ni", "Ni", "Ni", "Ni", "Si", "Si", "Si", "Si", "Si", "Si", "Si", "Si", "Ni", "Ni", "Ni", "Ni", "Si", "Si", "Si", "Si", "Si", "Si", "Si", "Si", "Ni", "Ni", "Ni", "Ni"], "cartesian_positions_angstrom": [[-0.85, 4.55, -13.054], [-4.653, 4.546, -12.948], [-2.703, 6.332, -12.906], [-4.613, 1.025, -12.818], [-0.826, 1.025, -12.764], [-6.546, 2.843, -12.876], [-6.474, 6.318, -12.763], [-2.776, 2.825, -12.655], [-0.881, 6.205, -11.56], [-0.795, 2.927, -11.557], [-4.797, 2.829, -11.52], [-4.466, 6.294, -11.514], [-6.393, 4.818, -10.872], [-2.627, 6.534, -10.166], [-0.352, 5.722, -9.457], [-4.841, 5.595, -9.412], [-5.036, 2.004, -9.4], [-1.213, 2.532, -9.386], [-2.546, 0.105, -8.285], [-2.456, 3.629, -8.267], [-0.008, 0.043, -8.244], [-3.807, 4.4, -8.234], [-6.245, 0.856, -8.243], [-1.262, 0.953, -8.229], [-3.852, 0.899, -8.212], [-6.288, 4.349, -8.187], [-1.205, 4.522, -8.146], [-0.029, 3.543, -8.162], [-5.038, 7.047, -8.139], [-5.036, 3.475, -8.159], [-2.523, 6.244, -6.984], [-3.771, 5.321, -6.944], [-2.51, 2.695, -6.956], [-7.546, 6.269, -6.923], [-6.287, 1.755, -6.934], [-6.3, 5.332, -6.933], [-1.248, 5.388, -6.92], [-3.779, 1.784, -6.933], [-1.259, 1.791, -6.921], [-7.546, 2.656, -6.912], [-5.033, 6.198, -6.894], [-5.038, 2.647, -6.884], [-2.519, 0.005, -5.69], [-2.513, 3.567, -5.679], [-3.768, 4.444, -5.672], [-1.259, 0.893, -5.674], [-3.767, 0.892, -5.67], [-7.54, 0.014, -5.664], [-1.259, 4.464, -5.667], [-6.286, 0.888, -5.666], [-7.551, 3.562, -5.662], [-6.295, 4.44, -5.666], [-5.029, 7.116, -5.658], [-5.033, 3.554, -5.656], [-2.515, 6.228, -4.417], [-2.512, 2.673, -4.412], [-1.254, 5.34, -4.406], [-3.774, 5.338, -4.411], [-3.77, 1.781, -4.406], [-7.553, 6.237, -4.408], [-6.295, 5.343, -4.41], [-1.258, 1.78, -4.407], [-6.294, 1.781, -4.406], [-0.001, 2.673, -4.406], [-5.032, 2.669, -4.4], [-5.031, 6.232, -4.404], [0.0, 0.0, -3.147], [-1.259, 4.451, -3.147], [0.0, 3.561, -3.147], [-1.259, 0.89, -3.147], [-5.036, 0.0, -3.147], [-6.294, 4.451, -3.147], [-5.036, 3.561, -3.147], [-6.294, 0.89, -3.147], [-2.518, 0.0, -3.147], [-3.777, 4.451, -3.147], [-2.518, 3.561, -3.147], [-3.777, 0.89, -3.147], [-6.294, 1.78, -1.888], [0.0, 6.231, -1.888], [-6.294, 5.341, -1.888], [0.0, 2.67, -1.888], [-3.777, 1.78, -1.888], [-5.036, 6.231, -1.888], [-3.777, 5.341, -1.888], [-5.036, 2.67, -1.888], [-1.259, 1.78, -1.888], [-2.518, 6.231, -1.888], [-1.259, 5.341, -1.888], [-2.518, 2.67, -1.888], [-5.036, 3.561, -0.629], [-6.294, 0.89, -0.629], [-5.036, 0.0, -0.629], [-6.294, 4.451, -0.629], [-2.518, 3.561, -0.629], [-3.777, 0.89, -0.629], [-2.518, 0.0, -0.629], [-3.777, 4.451, -0.629], [0.0, 3.561, -0.629], [-1.259, 0.89, -0.629], [0.0, 0.0, -0.629], [-1.259, 4.451, -0.629], [-3.777, 5.341, 0.629], [-5.036, 2.67, 0.629], [-3.777, 1.78, 0.629], [-5.036, 6.231, 0.629], [-1.259, 5.341, 0.629], [-2.518, 2.67, 0.629], [-1.259, 1.78, 0.629], [-2.518, 6.231, 0.629], [-6.294, 5.341, 0.629], [-7.553, 2.67, 0.629], [-6.294, 1.78, 0.629], [-7.553, 6.231, 0.629], [-2.518, 0.0, 1.888], [-3.777, 4.451, 1.888], [-2.518, 3.561, 1.888], [-3.777, 0.89, 1.888], [0.0, 0.0, 1.888], [-1.259, 4.451, 1.888], [0.0, 3.561, 1.888], [-1.259, 0.89, 1.888], [-5.036, 0.0, 1.888], [-6.294, 4.451, 1.888], [-5.036, 3.561, 1.888], [-6.294, 0.89, 1.888], [-1.259, 1.78, 3.147], [-2.518, 6.231, 3.147], [-1.259, 5.341, 3.147], [-2.518, 2.67, 3.147], [-6.294, 1.78, 3.147], [-7.553, 6.231, 3.147], [-6.294, 5.341, 3.147], [-7.553, 2.67, 3.147], [-3.777, 1.78, 3.147], [-5.036, 6.231, 3.147], [-3.777, 5.341, 3.147], [-5.036, 2.67, 3.147], [-1.258, 4.46, 4.403], [-1.258, 0.9, 4.403], [-3.774, 0.88, 4.408], [-5.036, 3.552, 4.403], [-2.52, 0.01, 4.408], [-5.037, 7.11, 4.404], [-7.55, 0.008, 4.409], [-6.298, 0.881, 4.408], [-2.521, 3.57, 4.41], [-6.299, 4.442, 4.409], [-7.551, 3.567, 4.411], [-3.774, 4.442, 4.409], [-1.26, 5.38, 5.649], [-1.26, 1.821, 5.648], [-5.035, 2.632, 5.648], [-5.033, 6.19, 5.649], [-3.776, 1.769, 5.685], [-2.521, 2.68, 5.687], [-2.518, 6.243, 5.685], [-7.551, 6.24, 5.685], [0.004, 2.678, 5.688], [-3.771, 5.33, 5.686], [-6.294, 1.769, 5.686], [-6.296, 5.331, 5.687], [-1.259, 4.51, 6.883], [-5.036, 7.064, 6.884], [-5.035, 3.501, 6.883], [-1.259, 0.949, 6.881], [-2.486, 3.638, 6.925], [-3.81, 4.376, 6.928], [-2.485, 0.078, 6.926], [-6.261, 4.374, 6.926], [-0.034, 0.075, 6.928], [-3.809, 0.816, 6.926], [-0.033, 3.636, 6.929], [-6.263, 0.813, 6.925], [-1.262, 5.999, 8.279], [-5.031, 5.582, 8.278], [-1.258, 2.43, 8.279], [-5.034, 2.011, 8.278], [-3.147, 5.789, 9.503], [-6.923, 5.791, 9.487], [-3.147, 2.214, 9.494], [-6.921, 2.217, 9.493], [-1.259, 0.588, 9.692], [-1.259, 4.151, 9.671], [-5.033, 0.302, 9.691], [-5.032, 3.861, 9.667], [-6.922, 0.439, 11.057], [-6.918, 4.007, 11.017], [-3.15, 3.999, 11.031], [-3.144, 0.446, 11.066], [-5.036, 0.452, 12.385], [-1.253, 0.434, 12.387], [-5.038, 4.014, 12.339], [-1.254, 3.996, 12.327], [-3.148, 2.236, 12.461], [-6.921, 2.237, 12.437], [-3.142, 5.772, 12.45], [-6.916, 5.77, 12.448], [-1.254, 5.739, 13.808], [-5.023, 5.774, 13.821], [-1.242, 2.242, 13.807], [-5.056, 2.263, 13.819], [-3.134, 5.755, 15.188], [-6.92, 5.759, 15.176], [-3.142, 2.262, 15.137], [-6.929, 2.249, 15.198], [-1.249, 0.433, 15.199], [-5.044, 0.453, 15.216], [-1.238, 3.996, 15.313], [-5.021, 4.012, 15.32], [-6.897, 4.037, 16.666], [-3.124, 3.978, 16.642], [-6.949, 0.415, 16.546], [-3.131, 0.48, 16.503]]}}], "notes_on_the_results": {"notes": ["the search could add or remove atoms at the chemical potentials given, as if from a reservoir, and the interface energy includes what that gained; had the two crystals been their only source, with pure elements left over, the same cells would give 3.76 J/m², or less if those elements reacted in turn"]}, "run_times": ["structure search with the learned potential PET-MAD, 5 runs (146 to 222 atoms): 572 to 2,013 s each on 16 vCPUs (AMD EPYC, Intel Xeon).", "r²SCAN relaxation in our DFT code, 3 runs (166 to 222 atoms): 128 to 1,559 s each on 16 vCPUs (AMD EPYC, Intel Xeon).", "r²SCAN single point in our DFT code (166 atoms): 383 s on 16 vCPUs (Intel Xeon).", "r²SCAN single point in our DFT code, 2 runs (214 to 222 atoms): 126 to 172 s each on 16 vCPUs (AMD EPYC)."]}